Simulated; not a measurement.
{"formula": "Co2NiAl3", "space_group": "P4/mmm", "property": "Bader charges", "method": {"name": "r²SCAN, with Bader's analysis of the density", "program": "our DFT code", "known_error": "In our tests on over 100 crystals, our DFT code's and VASP's mean charges of an element differed by 0.01 e in the median, and by about 0.3 e at most, in perchlorates, where our DFT code's match a calculation with all the electrons."}, "notes": ["A Bader charge is not an oxidation state: in a salt it's usually smaller, and in an alloy it also counts how the atoms share the space.", "Our own script averages the atoms' charges, and gives any maximum of the density on a bond between two like atoms of a non-metal or metalloid to those atoms.", "Electrons between the atoms, as in an electride, count as an atom's unless the density has a maximum there.", "The remaining notes are on the crystal's structure and ground state.", "r²SCAN puts the magnetic metals Cr, Fe and Co too low in energy beside many of their compounds, so one that has been made can seem unstable, most of all where that element is among its competing phases.", "r²SCAN can give a metal moments that are too large, or that the real one lacks, and can choose the wrong order."], "caution": "The crystal's structure or ground state is in some doubt; see the notes after the results.", "values": {"mean_charges_e": {"Co": -2.06, "Ni": -1.8, "Al": 1.97}, "mean_basin_volumes_Å3": {"Co": 18.1, "Ni": 17.4, "Al": 5.3}}, "structure": {"cell": {"a": 2.853, "c": 8.516}, "sites": [["Co", "2g", 0, 0, 0.3322], ["Ni", "1a", 0, 0, 0], ["Al", "1d", 0.5, 0.5, 0.5], ["Al", "2h", 0.5, 0.5, 0.1695]], "relaxed_in": "r²SCAN", "starting_structure": "a calculated one from the Alexandria database"}, "ground_state": {"method": "r²SCAN", "program": "our DFT code", "energy_above_hull_meV_per_atom": 5, "magnetic_order": "antiferromagnetic"}, "notes_on_the_results": {"notes": ["The remaining notes are on the crystal's structure and ground state.", "In its magnetic order, a distortion strains the crystal by up to 1.3%, which is averaged out in the structure that is given."]}, "run_times": {"this_property": ["Our DFT code, r²SCAN single point with Bader charges (12 atoms, 576 k-points, spin-polarised): 39 s on 16 vCPUs (AMD EPYC)."]}}